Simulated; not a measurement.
{"reaction": "[SbOF₂(OH)₃]²⁻ + 2 H⁺ + 2 e⁻ ⇌ [SbF₂(OH)₃]²⁻ + H₂O", "what": "Reduction of Sb(V) with 2 × fluoride, at a net charge of −2, to Sb(III), with a proton for each electron", "ligand": {"name": "fluoride", "as_a_neutral_molecule": "HF", "SMILES_without_its_movable_protons,_and_with_its_donors_numbered": "[F-:1]"}, "about": "An equilibrium in water at 25 °C and infinite dilution, of the sort that decides what wet etches, cleans and polishes dissolve and keep in solution. A complex here has one central atom, and is given in its lowest form found, with whatever number of bound waters that has. Ions and ligands are crossed to fill series, so many of these species would really precipitate, polymerise or react further, or form too slowly to be seen, and none of that is considered.", "series": ["Reduction of M(V) with 2 × fluoride, at a net charge of −2, to M(III), with a proton for each electron", "Reduction of Sb(V) with 2 × L, at a net charge of −2, to Sb(III), with a proton for each electron", "Reduction of Sb(V) with n × fluoride, at a net charge of −2, to Sb(III), with a proton for each electron", "Reduction of Sb(V) with 2 × fluoride, at a net charge of q, to Sb(III), with a proton for each electron"], "method": {"solvent": "There are two models of the water, both inside a continuum. The fuller one gives each solute 12 explicit outer waters, beyond any that are bound to its centre. The other has no outer waters. The continuum has no hydrogen bonds, and hydrates small or highly charged ions too weakly, so without outer waters a reaction that neutralises charge is often too favourable by many powers of ten.", "structures": "The learned potential OrbMol-v2, with a cheap continuum and corrections from DFT, searched the number of bound waters, the donors, the protons' places, the shape and the conformation. The lowest forms were then relaxed in B3LYP-D4 by PySCF, in C-PCM water with SMD's radii, with def2-SVP on H to F, def2-TZVP on heavier atoms (less the main groups' f functions), and diffuse functions on N, chalcogens and halogens. They were ranked by their free energy in ωB97M-V, the main method, less 8 kJ/mol for each bound water, which is our estimate of its gain from outer waters. The lowest was given outer waters, as were any close second and any likely form with one or two more bound waters, which may last only among outer ones. The lowest of those was then taken, by that method and the potential's vibrations, or by DFT's own where those were in doubt. It's used in every method. The model with no outer waters uses the form from which that cluster was begun, which needn't be its own lowest. Except under its clusters, a species is described below as it is with no outer waters.", "outer_waters": "The learned potential searched about 250 arrangements of the outer waters on that form, and B3LYP-D4 relaxed the whole of the likeliest cluster in which the solute keeps its protons and ligands. Its vibrations are from one-sided differences of DFT's forces, less the potential's estimate of their anharmonic error. A solute X has the chemical potential of X(H₂O)₁₂, less that of (H₂O)₁₂ at a twelfth of the liquid's concentration. One minimum so stands for the liquid's many arrangements. Bound waters may come off as it relaxes, which leaves more than 12 outer ones, and those further ones are subtracted at water's own chemical potential. The solute's conformation isn't searched again among the waters, so it may keep an inner hydrogen bond that they would really open. A free ligand, or an ion with only water's ligands, usually has the mean of two or three independent searches. Any CCSD(T) value with outer waters is ωB97M-V's, plus what CCSD(T) changes in the reaction without them, in which each proton is for this counted as H₃O⁺ less H₂O. There is none if a species has another form among the waters.", "free_energies": "All methods share the terms for nuclear motion: a rigid rotor with B3LYP-D4's unscaled harmonic vibrations, from differences of its forces, with Grimme's free-rotor entropy for modes under about 100 cm⁻¹. Small imaginary wavenumbers, which waters' nearly free turns often give, count as real. The terms include the spin's multiplicity and the symmetry number, which for a complex and its clusters is that of its donors on the nearest ideal polyhedron, halved if it's chiral and its ligand isn't. A linear complex has the whole molecule's, if that is larger. Other forms, conformers and orbital degeneracy aren't counted. Solutes are at 1 mol/L, and water is the pure liquid.", "energies": "Final energies are single points by PySCF, in the def2-TZVPD basis with density fitting, in SMD's continuum of water at 25 °C, with SMD18's radii for Br and I and at least 2 Å for each metal. Elements past Kr have def2's scalar-relativistic core potentials, and there is no other relativity, no spin–orbit coupling and no counterpoise correction. The second continuum is C-PCM, with 1.2 times the van der Waals radii (1.32 Å for H, and at least 2.4 Å for metals) and no surface tensions. The values in a vacuum are on the same structures. There most ions with two or more negative charges don't bind their last electrons, which only the basis holds in. CCSD(T) is a composite estimate of its basis limit in a vacuum, with ωB97M-V's solvation energy added: Hartree–Fock in quadruple zeta, MP2's correlation extrapolated from triple and quadruple zeta (both by PySCF), and Psi4's DLPNO-CCSD(T) less its local MP2 in triple zeta, with its normal cut-offs, but for a tight one on pairs and looser ones on triples. The bases are jun-cc-pV(n+d)Z for H, B to F and Al to Cl, cc-pwCVnZ for the d block, and aug-cc-pwCVnZ less its highest diffuse shell for the heavier p block, with core potentials from Cu on. The d block's outer cores and the heavier p block's d shells are correlated, and other cores are frozen. On 14 small reactions of ours, the local approximation was 0.014 eV (0.6% of their mean size) from canonical CCSD(T) on average, and at most 0.04 eV (3%), and bound every complex a little too weakly.", "water": "With outer waters, a water molecule's chemical potential is the step from (H₂O)₁₂ to (H₂O)₁₃, by the means of about 16 searches of each. Without them, it's that of one molecule in the continuum, at 55.34 mol/L.", "electrons": "The electron is at the standard hydrogen electrode, with H₂ gas at 1 bar calculated in the same method.", "properties": "Charges, spins and Wiberg's bond orders are of ωB97M-V's orbitals in SMD, in intrinsic atomic orbitals that are built on the free atoms' Hartree–Fock orbitals. The frontier levels are that calculation's too, where the lowest empty one is often a diffuse state, and the dipole is about the centre of mass.", "tests": "Of 464 species that were searched again with twice the starts, 13 came out over 14 kJ/mol lower with outer waters, which is 2.5 powers of ten in a constant, and 13 as much higher. The largest fall was 25 kJ/mol. Of 925 searches of outer waters on ions that had several, 1 ended over 25 kJ/mol above their middle one, or the lower of two. Such a stray is left out, but wouldn't be noticed in a complex with a ligand, which nearly always has only one. In 189 reactions with no outer waters, ωB97M-V/def2-QZVPPD was 2.9 kJ/mol from the main method on average (4.2% of their free energies' mean size). In 189 reactions with no outer waters, ωB97M-V by Psi4 was 0.9 kJ/mol from the main method on average (1.3% of their free energies' mean size).", "runs": "The runs below include those on rival forms, whose warnings needn't apply to the forms that are used."}, "doubts": ["Some of these results are doubtful; see the notes after them."], "results": [{"model": "with 12 outer waters", "equation": "[SbOF₂(OH)₃]²⁻ + 2 H⁺ + 2 e⁻ ⇌ [SbF₂(OH)₃]²⁻ + H₂O", "known_error": "Against 76 potentials that were measured, or follow from measured constants, ωB97M-V's values with 12 outer waters were 0.20 V off on average (34% of their mean size), with a mean error of +0.12. The other methods' average misses were: PBE0-D3(BJ) 0.19, r²SCAN-D4 0.31, CCSD(T) 0.08 (on 12). Between like-charged cases that differ only in the ion or the ligand, the 104 changes were off by 35% of their measured mean size, and 96% of the 83 of 0.2 V or more had the right sign. Within one oxidation state, the 46 changes were off by 14% of their measured mean size, and 100% of the 35 of 0.2 V or more had the right sign. The check of ωB97M-V, whose marks were 0.3 V, 50% and 85%, was passed. For the 2 with this case's charges, the mean error was −0.12. For the 2 with this ion, the mean error was +0.01. Too few have this ligand to give an error for those.", "scatter": "Independent searches of one solute's outer waters scatter by about 6 kJ/mol, which here is a standard deviation of about 0.04 in the value.", "standard potential against the hydrogen electrode, in V": {"ωB97M-V": 0.5, "PBE0-D3(BJ)": 0.54, "r²SCAN-D4": 0.41, "CCSD(T)": 0.39}, "agreement": "The 4 methods agree in sign, and span 0.15, or 30% of ωB97M-V's value. They share the structures and the model of the water, whose errors aren't in that spread."}, {"model": "with no outer waters", "equation": "[SbOF₂(OH)₃]²⁻ + 2 H⁺ + 2 e⁻ ⇌ [SbF₂(OH)₃]²⁻ + H₂O", "known_error": "Against 76 potentials that were measured, or follow from measured constants, ωB97M-V's values with no outer waters were 0.47 V off on average (83% of their mean size), with a mean error of +0.43. The other methods' average misses were: PBE0-D3(BJ) 0.36, r²SCAN-D4 0.27, LC-ωPBE-D3(BJ) 0.44, CCSD(T) 0.29 (on 12). Between like-charged cases that differ only in the ion or the ligand, the 104 changes were off by 29% of their measured mean size, and 99% of the 83 of 0.2 V or more had the right sign. Within one oxidation state, the 46 changes were off by 18% of their measured mean size, and 100% of the 35 of 0.2 V or more had the right sign. The check of ωB97M-V, whose marks were 0.3 V, 50% and 85%, was missed. For the 2 with this case's charges, the mean error was −0.19. For the 2 with this ion, the mean error was +0.18. Too few have this ligand to give an error for those.", "standard potential against the hydrogen electrode, in V": {"ωB97M-V": 0.43, "PBE0-D3(BJ)": 0.46, "r²SCAN-D4": 0.32, "LC-ωPBE-D3(BJ)": 0.36, "CCSD(T)": 0.32}, "agreement": "The 5 methods agree in sign, and span 0.14, or 33% of ωB97M-V's value. They share the structures and the model of the water, whose errors aren't in that spread.", "in_another_continuum": {"ωB97M-V in C-PCM": 0.49}}], "change_per_unit_of_pH_V": -0.059, "free_energy's_parts_kJ_per_mol, with H₂ as the reductant": {"ωB97M-V energy in a vacuum": -116.8, "ωB97M-V SMD solvation": 16.3, "B3LYP-D4 nuclear motion, with spin and symmetry": 16.8, "total with no outer waters": -83.8, "ωB97M-V change to the model with outer waters": -13.5, "total with 12 outer waters": -97.3}, "species": [{"species": "[SbOF₂(OH)₃]²⁻", "spin": "singlet", "coordination_number": 6, "shape": "octahedral", "opposite_each_other": ["F and OH", "F and OH", "O and OH"], "bonds_to_the_centre": [{"donor": "F", "B3LYP-D4_lengths_Å": [2.028, 2.039], "ωB97M-V_bond_orders": [0.4, 0.4]}, {"donor": "O", "B3LYP-D4_lengths_Å": [1.898], "ωB97M-V_bond_orders": [0.93]}, {"donor": "OH", "B3LYP-D4_lengths_Å": [2.018, 2.036, 2.037], "ωB97M-V_bond_orders": [0.56, 0.53, 0.53]}], "ωB97M-V_charges_e": {"Sb": 2.39, "F, on average": -0.7, "OH, on average": -0.58, "O": -1.25}, "most_positive_proton": {"on": "O", "ωB97M-V_charge_e": 0.391, "B3LYP-D4_bond_length_Å": 0.971}, "ωB97M-V_levels_eV": {"highest filled": -9.537, "lowest empty": 0.528}, "ωB97M-V_dipole_D": 4.81, "ωB97M-V_SMD_solvation_energy_kJ_per_mol": -923.4, "CCSD_T1_diagnostic": 0.0165, "B3LYP-D4_zero_point_energy_kJ_per_mol": 118.2, "symmetry_number": 1, "searched": {"relaxations by the learned potential": 132, "constitutions ranked by DFT": 5, "forms that DFT began to relax": 7}, "B3LYP-D4_harmonic_wavenumbers_cm⁻¹": "116 156 167 181 210 236 244 246 252 258 281 286 419 438 497 503 546 694 876 893 935 3774 3775 3782", "B3LYP-D4_atoms_Å": "Sb 0.000 0.000 0.000; F -0.911 0.840 -1.606; F 0.013 1.888 0.769; O 0.527 -0.725 1.829; O 1.744 0.202 -0.722; O -0.372 -1.840 -0.790; O -1.896 -0.089 0.685; H 1.495 -0.783 1.870; H 0.398 -2.097 -1.322; H -1.877 -0.343 1.622", "its_clusters_with_outer_waters": [{"hydrogen_bonds_given_to_the_outer_waters": 3, "hydrogen_bonds_taken_from_them": 8, "ωB97M-V_charge_on_them_e": -0.52, "B3LYP-D4_bonds_to_the_centre_Å": {"F": [2.03, 2.033], "O": [1.922], "OH": [1.998, 2.003, 2.012]}, "ωB97M-V_chemical_potential_less_that_with_no_outer_waters_kJ_per_mol": -34.7}], "the_first_cluster's_B3LYP-D4_atoms_Å": "Sb 0.000 0.000 0.000; F -0.982 0.594 -1.678; F -0.709 1.739 0.771; O 0.675 -0.500 1.818; O 1.584 0.883 -0.636; O 0.395 -1.780 -0.851; O -1.792 -0.728 0.500; H 1.604 -0.203 1.996; H 1.229 -1.764 -1.378; H -1.737 -1.525 1.085; O 2.331 3.295 -0.106; H 3.032 3.483 -0.748; H 2.016 2.347 -0.312; O -3.343 2.010 -1.499; H -2.488 1.549 -1.625; H -3.640 1.685 -0.621; O 2.775 -1.820 -2.363; H 3.312 -1.477 -1.616; H 2.545 -0.997 -2.852; O 0.458 -3.903 0.799; H 1.256 -3.819 1.342; H 0.480 -3.114 0.191; O 1.982 0.711 -3.242; H 1.797 0.835 -2.259; H 2.737 1.286 -3.432; O -1.760 -2.951 2.165; H -0.962 -3.368 1.764; H -1.419 -2.443 2.935; O 3.146 2.970 2.472; H 2.896 3.151 1.529; H 4.007 3.397 2.591; O -3.879 0.879 1.035; H -4.659 0.305 1.037; H -3.109 0.265 0.886; O 3.839 -0.344 -0.203; H 4.533 0.235 -0.553; H 2.966 0.149 -0.372; O -0.310 4.184 -0.403; H 0.664 4.065 -0.380; H -0.622 3.340 -0.019; O 3.262 0.199 2.458; H 3.264 1.185 2.494; H 3.626 -0.016 1.569; O -0.701 -1.151 4.014; H -0.156 -0.855 3.234; H -0.060 -1.502 4.651"}, {"species": "[SbF₂(OH)₃]²⁻", "spin": "singlet", "coordination_number": 5, "shape": "irregular, and nearest to square pyramidal", "opposite_each_other": ["F and OH", "F and OH"], "bonds_to_the_centre": [{"donor": "F", "B3LYP-D4_lengths_Å": [2.353, 2.397], "ωB97M-V_bond_orders": [0.24, 0.22]}, {"donor": "OH", "B3LYP-D4_lengths_Å": [2.052, 2.09, 2.118], "ωB97M-V_bond_orders": [0.63, 0.57, 0.54]}], "ωB97M-V_charges_e": {"Sb": 1.55, "F, on average": -0.83, "OH, on average": -0.63}, "most_positive_proton": {"on": "O", "ωB97M-V_charge_e": 0.375, "B3LYP-D4_bond_length_Å": 0.973}, "ωB97M-V_levels_eV": {"highest filled": -8.397, "lowest empty": 1.184}, "ωB97M-V_dipole_D": 4.24, "ωB97M-V_SMD_solvation_energy_kJ_per_mol": -876.3, "CCSD_T1_diagnostic": 0.0174, "B3LYP-D4_zero_point_energy_kJ_per_mol": 105.2, "symmetry_number": 1, "searched": {"relaxations by the learned potential": 132, "constitutions ranked by DFT": 4, "forms that DFT began to relax": 8}, "other_forms": [{"form": "[SbOF₂(OH)]²⁻", "spin": "singlet", "shape": "seesaw", "donors": {"F": 2, "OH": 1, "O": 1}, "free_energy_above_it_with_no_outer_waters_kJ_per_mol": {"ωB97M-V": 17.7, "PBE0-D3(BJ)": 15.8, "r²SCAN-D4": 19.1, "LC-ωPBE-D3(BJ)": 15.1}}], "B3LYP-D4_harmonic_wavenumbers_cm⁻¹": "51 109 114 130 170 192 212 234 248 311 345 356 410 446 500 781 832 879 3728 3767 3774", "B3LYP-D4_atoms_Å": "Sb 0.000 0.000 0.000; F 1.860 1.258 0.838; F -2.043 1.090 -0.420; O 0.625 1.153 -1.578; O 1.593 -1.359 -0.319; O -0.913 -1.281 -1.377; H 1.386 1.635 -1.209; H 2.351 -0.961 0.139; H -1.798 -0.902 -1.509", "its_clusters_with_outer_waters": [{"hydrogen_bonds_given_to_the_outer_waters": 2, "hydrogen_bonds_taken_from_them": 9, "ωB97M-V_charge_on_them_e": -0.69, "B3LYP-D4_bonds_to_the_centre_Å": {"F": [2.436, 2.511], "OH": [2.042, 2.078, 2.103]}, "ωB97M-V_chemical_potential_less_that_with_no_outer_waters_kJ_per_mol": -57.2}], "the_first_cluster's_B3LYP-D4_atoms_Å": "Sb 0.000 0.000 0.000; F 1.451 1.489 1.270; F -2.085 1.062 -0.913; O 0.688 1.097 -1.579; O 1.778 -1.070 0.098; O -0.526 -1.590 -1.272; H 1.652 0.977 -1.726; H 2.395 -0.540 0.630; H -1.482 -1.540 -1.490; O 0.022 3.708 1.360; H -0.910 3.401 1.268; H 0.561 2.875 1.375; O 2.972 -1.881 -2.145; H 2.528 -1.587 -1.298; H 2.224 -1.954 -2.782; O -0.045 0.693 -4.156; H 0.105 -0.276 -4.199; H 0.110 0.883 -3.195; O 3.712 2.139 0.056; H 3.630 1.734 -0.831; H 2.864 1.906 0.510; O 3.434 0.865 -2.445; H 3.392 -0.118 -2.450; H 3.141 1.154 -3.342; O 0.117 -4.166 -0.528; H -0.098 -3.236 -0.779; H 1.046 -4.298 -0.814; O 0.623 -1.972 -3.623; H 0.155 -1.868 -2.740; H 0.312 -2.812 -3.989; O 0.422 3.839 -1.436; H 0.506 2.861 -1.535; H 0.294 3.944 -0.467; O -2.592 2.807 0.928; H -3.105 3.522 0.524; H -2.439 2.147 0.193; O 2.413 1.628 -4.911; H 2.358 2.592 -5.000; H 1.485 1.335 -4.715; O -3.221 -0.980 -1.984; H -3.896 -1.320 -1.378; H -2.893 -0.135 -1.565; O 2.830 -4.519 -1.339; H 2.885 -5.089 -2.120; H 2.978 -3.603 -1.682"}], "notes_on_the_results": {"doubts": ["[SbF₂(OH)₃]²⁻: Other clusters with outer waters were dropped as DFT relaxed them (in 1 attempt, a ligand came off the centre), so any that lasted may be untypical."]}, "run_times": ["a search by a learned potential (OrbMol-v2, with a cheap continuum), with single points and forces by B3LYP-D4 in C-PCM water in PySCF, 2 runs (9 to 13 atoms): 95 to 115 s each on 8 vCPUs (AMD EPYC).", "relaxation of the likeliest forms by B3LYP-D4 in C-PCM water, in PySCF (13 atoms): 255 s on 8 vCPUs (AMD EPYC).", "a search by a learned potential (OrbMol-v2, with a cheap continuum), with single points by B3LYP-D4 in C-PCM water in PySCF (3 atoms): 18 s on 8 vCPUs (AMD EPYC).", "relaxation of the likeliest forms by B3LYP-D4 in C-PCM water, in PySCF, 2 runs (3 to 9 atoms): 17 to 237 s each on 4 vCPUs (AMD EPYC).", "vibrations by B3LYP-D4 in C-PCM water, in PySCF, 5 runs (2 to 10 atoms): 5 to 255 s each on 4 vCPUs (AMD EPYC).", "def2-TZVPD single points in PySCF, in four functionals in SMD water, and in ωB97M-V also in C-PCM and a vacuum, 10 runs (2 to 10 atoms): 5 to 192 s each on 4 vCPUs (AMD EPYC).", "a search of outer waters by a learned potential (OrbMol-v2, with a cheap continuum), 2 runs (45 to 46 atoms): 737 to 897 s each on 32 vCPUs (AMD EPYC).", "relaxation with outer waters by B3LYP-D4 in C-PCM water, in PySCF, 2 runs (45 to 46 atoms): 692 to 1,580 s each on 16 vCPUs (AMD EPYC, Intel Xeon).", "vibrations with outer waters by B3LYP-D4 in C-PCM water, in PySCF, 3 runs (45 to 46 atoms): 1,280 to 2,017 s each on 32 vCPUs (AMD EPYC).", "def2-TZVPD single points in PySCF, in three functionals in SMD water, 2 runs (45 to 46 atoms): 686 to 898 s each on 16 vCPUs (AMD EPYC, Intel Xeon).", "relaxation by B3LYP-D4 in C-PCM water, in PySCF (2 atoms): 17 s on 4 vCPUs (AMD EPYC)."]}